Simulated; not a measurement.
{"series": "Binding of C₂H₂N₃⁻, to give M(I) with 1 × 1,2,4-triazole, at a net charge of 0", "what_changes": "the element M", "about": "These values are gathered from the members' own records, and the series may have further members that aren't given here. A pair of members is compared in the methods that have both. The methods disagree on it if two put it in opposite orders, each by more than any stated margin, and it's otherwise too close to tell if one is within that margin. Signs are counted likewise. A percentage is null where the mean size is within the margin. Agreement between methods doesn't show that they're right.", "quantities": [{"quantity": "log₁₀ K of binding, with 12 outer waters", "methods_and_checks": ["Single points in def2-TZVPD and SMD water, with any CCSD(T) in a local approximation (DLPNO) and near its basis limit, on B3LYP-D4's structures and vibrations of the lowest forms that a learned potential proposed, at 25 °C. Any CCSD(T) has ωB97M-V's outer waters. All methods share their arrangements, which scatter by about 6 kJ/mol a solute, so small differences between members may be chance. Against 553 binding constants that were measured, or follow from measured constants, ωB97M-V's values with 12 outer waters were 2.5 powers of ten off on average (50% of their mean size), with a mean error of +1.8. The other methods' average misses were: PBE0-D3(BJ) 3.3, r²SCAN-D4 2.9, CCSD(T) 2.5 (on 131). Between like-charged cases that differ only in the ion or the ligand, the 2741 changes were off by 67% of their measured mean size, and 92% of the 1754 of a power of ten or more had the right sign. Within one oxidation state, the 2708 changes were off by 67% of their measured mean size, and 92% of the 1736 of a power of ten or more had the right sign. The check of ωB97M-V, whose marks were 2 powers of ten, 50% and 85%, was missed."], "members": [{"member": "Cu", "note": "[Cu(H₂O)₄]⁺ + C₂H₂N₃⁻ ⇌ [Cu(C₂H₃N₃)(OH)] + 3 H₂O.", "ωB97M-V": 5.4, "PBE0-D3(BJ)": 7.4, "r²SCAN-D4": 8.4, "CCSD(T)": 10.1}, {"member": "Ag", "note": "[Ag(H₂O)₄]⁺ + C₂H₂N₃⁻ ⇌ [Ag(C₂H₂N₃)(H₂O)] + 3 H₂O. Its record lists a doubt.", "ωB97M-V": 4.1, "PBE0-D3(BJ)": 7.4, "r²SCAN-D4": 6.2}, {"member": "Au", "note": "[Au(H₂O)₂]⁺ + C₂H₂N₃⁻ ⇌ [Au(C₂H₃N₃)(OH)] + H₂O.", "ωB97M-V": 12.6, "PBE0-D3(BJ)": 13.2, "r²SCAN-D4": 13.0, "CCSD(T)": 15.0}], "agreement": {"margin": 0.5, "all methods": {"on_each_member's_sign": {"agree": 3, "disagree": 0}, "on_each_pair's_order": {"agree": 2, "disagree": 0, "too_close_to_tell": 1}}, "PBE0-D3(BJ) against ωB97M-V": {"on_each_member's_sign": {"agree": 3, "disagree": 0}, "on_each_pair's_order": {"agree": 2, "disagree": 0, "too_close_to_tell": 1}, "mean_difference": 1.97, "mean_absolute_difference_as_percent_of_the_mean_size": 26.7, "mean_absolute_difference_in_changes_between_members_as_percent_of_their_mean_size": 31.8}, "r²SCAN-D4 against ωB97M-V": {"on_each_member's_sign": {"agree": 3, "disagree": 0}, "on_each_pair's_order": {"agree": 3, "disagree": 0}, "mean_difference": 1.83, "mean_absolute_difference_as_percent_of_the_mean_size": 24.9, "mean_absolute_difference_in_changes_between_members_as_percent_of_their_mean_size": 30.6}, "CCSD(T) against ωB97M-V": {"on_each_member's_sign": {"agree": 2, "disagree": 0}, "on_each_pair's_order": {"agree": 1, "disagree": 0}, "mean_difference": 3.55, "mean_absolute_difference_as_percent_of_the_mean_size": 39.4, "mean_absolute_difference_in_changes_between_members_as_percent_of_their_mean_size": 31.9}}}, {"quantity": "log₁₀ K of binding, with no outer waters", "methods_and_checks": ["Single points in def2-TZVPD and SMD water, with any CCSD(T) in a local approximation (DLPNO) and near its basis limit, on B3LYP-D4's structures and vibrations of the lowest forms that a learned potential proposed, at 25 °C. Each species' form was chosen by ωB97M-V, allowing for outer waters, and so needn't be its lowest without them, or in another method. Against 553 binding constants that were measured, or follow from measured constants, ωB97M-V's values with no outer waters were 9.3 powers of ten off on average (185% of their mean size), with a mean error of +9.3. The other methods' average misses were: PBE0-D3(BJ) 10.0, r²SCAN-D4 10.1, LC-ωPBE-D3(BJ) 10.4, CCSD(T) 9.1 (on 188). Between like-charged cases that differ only in the ion or the ligand, the 2741 changes were off by 121% of their measured mean size, and 93% of the 1754 of a power of ten or more had the right sign. Within one oxidation state, the 2708 changes were off by 120% of their measured mean size, and 93% of the 1736 of a power of ten or more had the right sign. The check of ωB97M-V, whose marks were 2 powers of ten, 50% and 85%, was missed."], "members": [{"member": "Cu", "note": "[Cu(H₂O)₄]⁺ + C₂H₂N₃⁻ ⇌ [Cu(C₂H₃N₃)(OH)] + 3 H₂O.", "ωB97M-V": 12.5, "PBE0-D3(BJ)": 14.7, "r²SCAN-D4": 15.9, "LC-ωPBE-D3(BJ)": 16.4, "CCSD(T)": 17.2}, {"member": "Ag", "note": "[Ag(H₂O)₅]⁺ + C₂H₂N₃⁻ ⇌ [Ag(C₂H₂N₃)(H₂O)] + 4 H₂O. Its record lists a doubt.", "ωB97M-V": 11.0, "PBE0-D3(BJ)": 13.3, "r²SCAN-D4": 12.2, "LC-ωPBE-D3(BJ)": 13.8, "CCSD(T)": 14.2}, {"member": "Au", "note": "[Au(H₂O)₂]⁺ + C₂H₂N₃⁻ ⇌ [Au(C₂H₃N₃)(OH)] + H₂O.", "ωB97M-V": 19.9, "PBE0-D3(BJ)": 23.0, "r²SCAN-D4": 23.9, "LC-ωPBE-D3(BJ)": 22.5, "CCSD(T)": 22.3}], "agreement": {"margin": 0.5, "all methods": {"on_each_member's_sign": {"agree": 3, "disagree": 0}, "on_each_pair's_order": {"agree": 3, "disagree": 0}}, "PBE0-D3(BJ) against ωB97M-V": {"on_each_member's_sign": {"agree": 3, "disagree": 0}, "on_each_pair's_order": {"agree": 3, "disagree": 0}, "mean_difference": 2.53, "mean_absolute_difference_as_percent_of_the_mean_size": 17.5, "mean_absolute_difference_in_changes_between_members_as_percent_of_their_mean_size": 10.1}, "r²SCAN-D4 against ωB97M-V": {"on_each_member's_sign": {"agree": 3, "disagree": 0}, "on_each_pair's_order": {"agree": 3, "disagree": 0}, "mean_difference": 2.87, "mean_absolute_difference_as_percent_of_the_mean_size": 19.8, "mean_absolute_difference_in_changes_between_members_as_percent_of_their_mean_size": 31.5}, "LC-ωPBE-D3(BJ) against ωB97M-V": {"on_each_member's_sign": {"agree": 3, "disagree": 0}, "on_each_pair's_order": {"agree": 3, "disagree": 0}, "mean_difference": 3.1, "mean_absolute_difference_as_percent_of_the_mean_size": 21.4, "mean_absolute_difference_in_changes_between_members_as_percent_of_their_mean_size": 14.6}, "CCSD(T) against ωB97M-V": {"on_each_member's_sign": {"agree": 3, "disagree": 0}, "on_each_pair's_order": {"agree": 3, "disagree": 0}, "mean_difference": 3.43, "mean_absolute_difference_as_percent_of_the_mean_size": 23.7, "mean_absolute_difference_in_changes_between_members_as_percent_of_their_mean_size": 25.8}}}, {"quantity": "the product's shortest bond from the centre to that ligand, in Å", "methods_and_checks": ["B3LYP-D4 in C-PCM water, with no outer waters. Each species' form was chosen by ωB97M-V, allowing for outer waters, and so needn't be its lowest without them, or in another method."], "members": [{"member": "Cu", "note": "In [Cu(C₂H₃N₃)(OH)].", "B3LYP-D4": 1.892}, {"member": "Ag", "note": "In [Ag(C₂H₂N₃)(H₂O)].", "B3LYP-D4": 2.077}, {"member": "Au", "note": "In [Au(C₂H₃N₃)(OH)].", "B3LYP-D4": 2.027}]}]}